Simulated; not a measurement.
{"formula": "TlPdTc2O8", "space_group": "P-1", "property": "effective masses", "method": {"name": "r²SCAN without spin–orbit coupling or phonons, as the bare bands' conductivity masses, averaged over each edge's carriers at 300 K", "program": "The DFT code and BoltzTraP2 26.3.1", "known_error": "We have no test on magnets or on bands as narrow as its holes', whose masses depend strongly on the functional, and whose real carriers often hop as small polarons."}, "notes": ["A carrier's mass is the harmonic mean over directions.", "The distance to the next band is the least at one k-point, among the states within 0.1 eV of the edge.", "Spin–orbit coupling on its heavy atoms can change the masses markedly.", "The moments are held in their order, which a real crystal may have lost at 300 K. Another order, even of nearly the same energy, can halve or double a heavy mass.", "The remaining notes are on the crystal's structure and ground state.", "r²SCAN can choose the wrong magnetic order, or give one to a crystal that really has none."], "caution": "Some of these results are doubtful; see the notes after them.", "structure": {"cell": {"a": 4.923, "b": 5.02, "c": 8.682, "alpha": 87.54, "beta": 79.24, "gamma": 73.13}, "sites": [["Tl", "1a", 0, 0, 0], ["Pd", "1b", 0, 0, 0.5], ["Tc", "2i", 0.3791, 0.4299, 0.2716], ["O", "2i", 0.1529, 0.7734, 0.2898], ["O", "2i", 0.2708, 0.5757, 0.7333], ["O", "2i", 0.2865, 0.2262, 0.4277], ["O", "2i", 0.3683, 0.2856, 0.0976]], "relaxed_in": "r²SCAN", "starting_structure": "a calculated one from the Alexandria database"}, "values": {"electron_mass_mₑ": 1.7, "electron_masses_by_direction_mₑ": {"at 2° from b": 0.61, "at 12° from the normal to the ab plane": 11, "at 20° from a": 25}, "electron_density_of_states_mass_mₑ": 4.7, "effective_density_of_conduction_states_at_300_K_per_cm3": 2.5e+20, "distance_to_the_next_conduction_band_of_its_spin_eV": 0.22, "hole_mass_mₑ": 5.2, "hole_masses_by_direction_mₑ": {"at 9° from b": 2.2, "at 17° from the normal to the ab plane": 10, "at 18° from a": 34}, "hole_density_of_states_mass_mₑ": 8.5, "effective_density_of_valence_states_at_300_K_per_cm3": 6.2e+20, "distance_to_the_next_valence_band_of_its_spin_eV": 0.66}, "ground_state": {"method": "r²SCAN", "program": "dft", "energy_above_hull_meV_per_atom": 42, "magnetic_order": "antiferromagnetic"}, "notes_on_the_results": {"notes": ["The gap of these bands, 0.60 eV, is well under HSE06's, 1.38, but HSE06 can overstate the gaps of such compounds, so either may be the nearer.", "The real crystal may be a metal, without these band edges.", "The magnetic cell is twice as large as the crystal's primitive cell. That folds the bands, so the next band can be the same one, brought from another wavevector.", "The remaining notes are on the crystal's structure and ground state.", "The crystal's relaxation began in space group C2/m with 12 atoms in the primitive cell, and didn't keep that symmetry.", "Without a U, the gap in r²SCAN of a compound with moments on an open d shell can be several times too narrow."]}, "run_times": {"this_property": ["r²SCAN single point with band energies, 5 runs (24 atoms, 128 k-points, spin-polarised): from 1.9 min (bands at 320 k-points) to 3.5 min (bands at 74 k-points) on 16 vCPUs (Intel Xeon), summing to 13 min.", "r²SCAN single point with band energies (24 atoms, 128 k-points, bands at 1 k-point, spin-polarised): 2.6 min on 4 vCPUs (Intel Xeon).", "BoltzTraP2, band interpolation and Boltzmann transport (24 atoms, 6 bands, 584 irreducible k-points): 8 s on 4 vCPUs (AMD EPYC).", "Together these used 3.7 vCPU-hours."]}}